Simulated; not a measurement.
{"formula": "Ba4Zn3In", "space_group": "Pmm2", "property": "Bader charges", "method": {"name": "r²SCAN, with Bader's analysis of the density", "program": "our DFT code", "known_error": "In our tests on over 100 crystals, our DFT code's and VASP's mean charges of an element differed by 0.01 e in the median, and by about 0.3 e at most, in perchlorates, where our DFT code's match a calculation with all the electrons."}, "notes": ["Sites are numbered by element in the order of the structure's list, and are given only where an element's atoms differ by 0.05 e or more.", "A Bader charge is not an oxidation state: in a salt it's usually smaller, and in an alloy it also counts how the atoms share the space.", "Our own script averages the atoms' charges, and gives any maximum of the density on a bond between two like atoms of a non-metal or metalloid to those atoms.", "Electrons between the atoms, as in an electride, count as an atom's unless the density has a maximum there."], "values": {"mean_charges_e": {"Ba": 1.02, "Zn": -0.97, "In": -1.18}, "charges_of_unlike_sites_e": {"Ba1": 1.08, "Ba2": 0.97, "Ba3": 1.01, "Ba4": 1.02, "Zn1": -1.01, "Zn2": -0.91, "Zn3": -0.99}, "mean_basin_volumes_Å3": {"Ba": 35.7, "Zn": 35.1, "In": 44.1}}, "structure": {"cell": {"a": 4.777, "b": 5.391, "c": 11.351}, "sites": [["Ba", "1a", 0, 0, 0], ["Ba", "1b", 0, 0.5, 0.4994], ["Ba", "1c", 0.5, 0, 0.6923], ["Ba", "1d", 0.5, 0.5, 0.2106], ["Zn", "1a", 0, 0, 0.3158], ["Zn", "1b", 0, 0.5, 0.798], ["Zn", "1c", 0.5, 0, 0.3899], ["In", "1d", 0.5, 0.5, 0.8977]], "relaxed_in": "r²SCAN", "starting_structure": "a calculated one from the Alexandria database"}, "ground_state": {"method": "r²SCAN", "program": "our DFT code", "energy_above_hull_meV_per_atom": 30, "magnetic_order": "none"}, "run_times": {"this_property": ["Our DFT code, r²SCAN single point with Bader charges (8 atoms, 336 k-points): 47 s on 4 vCPUs (AMD EPYC)."]}}